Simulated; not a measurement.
{"material": "amorphous Ca₀.₇Zr₀.₃O₁.₃ on 4H-SiC", "family": "amorphous insulators on GaN and silicon carbide", "design": {"channel": "4H-SiC", "host": "Ca", "guest": "Zr", "share": 0.3, "nitrogen": 0}, "what": "one periodic stack of amorphous Ca₀.₇Zr₀.₃O₁.₃ and 4H-SiC(0001), with two interfaces", "formula": "Ca30Zr13C120H24O68Si120", "method": "Quenched from the melt with the learned potential PET-MAD, and partly relaxed in r²SCAN with the channel's inner planes held. The barriers use this stack's line-up, HSE06 edges for the channel, and dielectric-dependent PBE0 edges for the vibrating glass. The channel is two mirrored halves, whose backs are capped with hydrogen and face each other across a gap.", "check_against_measurements": {"summary": "Barriers for holes were compared with 18 photoemission values from three groups, mostly of simple oxides on GaN. A change of insulator within one group's values was 0.63 eV off, against 1.03 eV for predicting no change, but among the metal oxides alone it was hardly better than predicting no change. Barriers for electrons failed the same check (1.6 eV off, no better than no change), and oxynitrides, the interface's own dipole and the other properties are unchecked.", "properties": {"barrier for holes": {"bar": "missed, with an error in a change of 0.63 eV, where 0.5 was allowed and predicting no change gives 1.03", "least_change_taken_as_resolved": "0.65 eV"}}, "failed": {"barrier for electrons": "an error in a change of 1.63 eV, against a bar of 0.50 and 1.60 for predicting no change"}}, "known_limit": "Against 12 measured cases on GaN and SiC, ten of this method's conduction edges were within about 0.8 eV, as often high as low. MgO's was about 3 eV too low, and that of an oxide of Al and Ti 1.5 eV too high. So a change in the barrier for electrons between insulators was no better than predicting none.", "caveats": ["By our own rule, a cell is partly crystallised if its cations' strongest Bragg peak is over half a perfect crystal's. Glassy ones have 0.15 to 0.4 of it, and some lie between.", "The hybrid's gaps of these glasses can miss those of real films by about 2 eV either way. Silica's is 9.9 eV against a measured 8.9 (Afanas'ev and Stesmans, 2000), and MgO's barriers on GaN are 2.3 eV for holes and 0.1 for electrons, against a measured 1.2 and 2.8 (Supardan and colleagues, 2019)."], "quench_ps": 13.8, "partly_crystallised": false, "strongest_bragg_peak_of_the_cations": 0.332, "barriers_ev": {"electrons": -0.286, "holes": 2.729}, "r2scan_gap_at_one_k_point_ev": 1.745, "largest_force_left_ev_angstrom": 0.211, "structure_from_learned_potential": {"lattice_angstrom": [[9.228, 5.328, 0.0], [-9.228, 5.328, 0.0], [0.0, 0.0, 50.458]], "sites_fractional": [["Si", 0.0011, 0.4995, 0.5436], ["Si", 0.1642, 0.8364, 0.5418], ["Si", 0.0006, 0.9999, 0.5444], ["Si", 0.1679, 0.3327, 0.5441], ["Si", 0.3317, 0.6702, 0.5426], ["Si", 0.3342, 0.1679, 0.5439], ["Si", 0.5043, 0.5007, 0.543], ["Si", 0.6631, 0.8338, 0.545], ["Si", 0.4942, 0.9979, 0.5426], ["Si", 0.6672, 0.3312, 0.5435], ["Si", 0.8339, 0.6677, 0.5439], ["Si", 0.8372, 0.1679, 0.5441], ["C", 0.1648, 0.6675, 0.5303], ["C", 0.332, 0.0027, 0.5299], ["C", 0.167, 0.1668, 0.5314], ["C", 0.3343, 0.5013, 0.5318], ["C", 0.4987, 0.8338, 0.5305], ["C", 0.5009, 0.3326, 0.5307], ["C", 0.6673, 0.6687, 0.5311], ["C", 0.8335, 0.9996, 0.5318], ["C", 0.667, 0.1645, 0.5314], ["C", 0.8335, 0.4993, 0.5313], ["C", 0.9977, 0.8345, 0.5304], ["C", 0.0027, 0.3339, 0.5309], ["Si", 0.1661, 0.6666, 0.4931], ["Si", 0.3331, 0.0009, 0.493], ["Si", 0.1664, 0.1664, 0.4937], ["Si", 0.3334, 0.5001, 0.4937], ["Si", 0.5001, 0.8334, 0.4933], ["Si", 0.5002, 0.333, 0.4934], ["Si", 0.6669, 0.6674, 0.4937], ["Si", 0.8333, 0.9997, 0.494], ["Si", 0.6669, 0.1662, 0.4936], ["Si", 0.8333, 0.4999, 0.4937], ["Si", 0.9991, 0.8337, 0.4933], ["Si", 0.0005, 0.3333, 0.4935], ["C", 0.1667, 0.5, 0.4808], ["C", 0.3333, 0.8333, 0.4808], ["C", 0.1667, 1.0, 0.4808], ["C", 0.3333, 0.3333, 0.4808], ["C", 0.5, 0.6667, 0.4808], ["C", 0.5, 0.1667, 0.4808], ["C", 0.6667, 0.5, 0.4808], ["C", 0.8333, 0.8333, 0.4808], ["C", 0.6667, 1.0, 0.4808], ["C", 0.8333, 0.3333, 0.4808], ["C", 0.0, 0.6667, 0.4808], ["C", 0.0, 0.1667, 0.4808], ["Si", 0.1667, 0.5, 0.4433], ["Si", 0.3333, 0.8333, 0.4433], ["Si", 0.1667, 1.0, 0.4433], ["Si", 0.3333, 0.3333, 0.4433], ["Si", 0.5, 0.6667, 0.4433], ["Si", 0.5, 0.1667, 0.4433], ["Si", 0.6667, 0.5, 0.4433], ["Si", 0.8333, 0.8333, 0.4433], ["Si", 0.6667, 1.0, 0.4433], ["Si", 0.8333, 0.3333, 0.4433], ["Si", 0.0, 0.6667, 0.4433], ["Si", 0.0, 0.1667, 0.4433], ["C", 0.1667, 0.6667, 0.4308], ["C", 0.3333, 0.0, 0.4308], ["C", 0.1667, 0.1667, 0.4308], ["C", 0.3333, 0.5, 0.4308], ["C", 0.5, 0.8333, 0.4308], ["C", 0.5, 0.3333, 0.4308], ["C", 0.6667, 0.6667, 0.4308], ["C", 0.8333, 0.0, 0.4308], ["C", 0.6667, 0.1667, 0.4308], ["C", 0.8333, 0.5, 0.4308], ["C", 0.0, 0.8333, 0.4308], ["C", 0.0, 0.3333, 0.4308], ["Si", 0.1667, 0.6667, 0.3934], ["Si", 0.3333, 0.0, 0.3934], ["Si", 0.1667, 0.1667, 0.3934], ["Si", 0.3333, 0.5, 0.3934], ["Si", 0.5, 0.8333, 0.3934], ["Si", 0.5, 0.3333, 0.3934], ["Si", 0.6667, 0.6667, 0.3934], ["Si", 0.8333, 0.0, 0.3934], ["Si", 0.6667, 0.1667, 0.3934], ["Si", 0.8333, 0.5, 0.3934], ["Si", 0.0, 0.8333, 0.3934], ["Si", 0.0, 0.3333, 0.3934], ["C", 1.0, 0.5, 0.381], ["C", 0.1667, 0.8333, 0.381], ["C", 0.0, 0.0, 0.381], ["C", 0.1667, 0.3333, 0.381], ["C", 0.3333, 0.6667, 0.381], ["C", 0.3333, 0.1667, 0.381], ["C", 0.5, 0.5, 0.381], ["C", 0.6667, 0.8333, 0.381], ["C", 0.5, 1.0, 0.381], ["C", 0.6667, 0.3333, 0.381], ["C", 0.8333, 0.6667, 0.381], ["C", 0.8333, 0.1667, 0.381], ["Si", 1.0, 0.5, 0.3435], ["Si", 0.1667, 0.8333, 0.3435], ["Si", 0.0, 0.0, 0.3435], ["Si", 0.1667, 0.3333, 0.3435], ["Si", 0.3333, 0.6667, 0.3435], ["Si", 0.3333, 0.1667, 0.3435], ["Si", 0.5, 0.5, 0.3435], ["Si", 0.6667, 0.8333, 0.3435], ["Si", 0.5, 1.0, 0.3435], ["Si", 0.6667, 0.3333, 0.3435], ["Si", 0.8333, 0.6667, 0.3435], ["Si", 0.8333, 0.1667, 0.3435], ["C", 0.1667, 0.6667, 0.331], ["C", 0.3333, 0.0, 0.331], ["C", 0.1667, 0.1667, 0.331], ["C", 0.3333, 0.5, 0.331], ["C", 0.5, 0.8333, 0.331], ["C", 0.5, 0.3333, 0.331], ["C", 0.6667, 0.6667, 0.331], ["C", 0.8333, 0.0, 0.331], ["C", 0.6667, 0.1667, 0.331], ["C", 0.8333, 0.5, 0.331], ["C", 0.0, 0.8333, 0.331], ["C", 0.0, 0.3333, 0.331], ["H", 0.1667, 0.6667, 0.3098], ["H", 0.3333, 0.0, 0.3098], ["H", 0.1667, 0.1667, 0.3098], ["H", 0.3333, 0.5, 0.3098], ["H", 0.5, 0.8333, 0.3098], ["H", 0.5, 0.3333, 0.3098], ["H", 0.6667, 0.6667, 0.3098], ["H", 0.8333, 0.0, 0.3098], ["H", 0.6667, 0.1667, 0.3098], ["H", 0.8333, 0.5, 0.3098], ["H", 0.0, 0.8333, 0.3098], ["H", 0.0, 0.3333, 0.3098], ["Si", 0.0057, 0.5132, 0.9983], ["Si", 0.163, 0.8422, 0.9995], ["Si", 0.9963, 0.9987, 0.0087], ["Si", 0.1634, 0.3314, 0.9988], ["Si", 0.3334, 0.6632, 0.0007], ["Si", 0.3392, 0.168, 0.0], ["Si", 0.4959, 0.4955, 0.9984], ["Si", 0.6647, 0.8325, 0.9995], ["Si", 0.4998, 0.0009, 0.9994], ["Si", 0.6727, 0.3353, 0.998], ["Si", 0.8277, 0.6658, 0.9988], ["Si", 0.8347, 0.1711, 0.9981], ["C", 0.1696, 0.6754, 0.0121], ["C", 0.3331, 0.0011, 0.0127], ["C", 0.1668, 0.1655, 0.0124], ["C", 0.3305, 0.4944, 0.0126], ["C", 0.5001, 0.8337, 0.0125], ["C", 0.5039, 0.3344, 0.0119], ["C", 0.6623, 0.6648, 0.0119], ["C", 0.8312, 0.0028, 0.0126], ["C", 0.6681, 0.1674, 0.0118], ["C", 0.8351, 0.5036, 0.0117], ["C", 0.9944, 0.8309, 0.0135], ["C", 0.0004, 0.3385, 0.0111], ["Si", 0.1673, 0.6683, 0.0494], ["Si", 0.3339, 0.9999, 0.0498], ["Si", 0.1678, 0.1676, 0.0506], ["Si", 0.3329, 0.499, 0.0496], ["Si", 0.4998, 0.8332, 0.0496], ["Si", 0.5016, 0.3338, 0.0493], ["Si", 0.665, 0.6653, 0.0493], ["Si", 0.8317, 0.0006, 0.0506], ["Si", 0.6671, 0.1674, 0.0492], ["Si", 0.8332, 0.5001, 0.0492], ["Si", 0.999, 0.8314, 0.0509], ["Si", 1.0, 0.3353, 0.049], ["C", 0.1667, 0.5, 0.0623], ["C", 0.3333, 0.8333, 0.0623], ["C", 0.1667, 1.0, 0.0623], ["C", 0.3333, 0.3333, 0.0623], ["C", 0.5, 0.6667, 0.0623], ["C", 0.5, 0.1667, 0.0623], ["C", 0.6667, 0.5, 0.0623], ["C", 0.8333, 0.8333, 0.0623], ["C", 0.6667, 1.0, 0.0623], ["C", 0.8333, 0.3333, 0.0623], ["C", 0.0, 0.6667, 0.0623], ["C", 0.0, 0.1667, 0.0623], ["Si", 0.1667, 0.5, 0.0998], ["Si", 0.3333, 0.8333, 0.0998], ["Si", 0.1667, 1.0, 0.0998], ["Si", 0.3333, 0.3333, 0.0998], ["Si", 0.5, 0.6667, 0.0998], ["Si", 0.5, 0.1667, 0.0998], ["Si", 0.6667, 0.5, 0.0998], ["Si", 0.8333, 0.8333, 0.0998], ["Si", 0.6667, 1.0, 0.0998], ["Si", 0.8333, 0.3333, 0.0998], ["Si", 0.0, 0.6667, 0.0998], ["Si", 0.0, 0.1667, 0.0998], ["C", 0.1667, 0.6667, 0.1123], ["C", 0.3333, 0.0, 0.1123], ["C", 0.1667, 0.1667, 0.1123], ["C", 0.3333, 0.5, 0.1123], ["C", 0.5, 0.8333, 0.1123], ["C", 0.5, 0.3333, 0.1123], ["C", 0.6667, 0.6667, 0.1123], ["C", 0.8333, 0.0, 0.1123], ["C", 0.6667, 0.1667, 0.1123], ["C", 0.8333, 0.5, 0.1123], ["C", 0.0, 0.8333, 0.1123], ["C", 0.0, 0.3333, 0.1123], ["Si", 0.1667, 0.6667, 0.1497], ["Si", 0.3333, 0.0, 0.1497], ["Si", 0.1667, 0.1667, 0.1497], ["Si", 0.3333, 0.5, 0.1497], ["Si", 0.5, 0.8333, 0.1497], ["Si", 0.5, 0.3333, 0.1497], ["Si", 0.6667, 0.6667, 0.1497], ["Si", 0.8333, 0.0, 0.1497], ["Si", 0.6667, 0.1667, 0.1497], ["Si", 0.8333, 0.5, 0.1497], ["Si", 0.0, 0.8333, 0.1497], ["Si", 0.0, 0.3333, 0.1497], ["C", 1.0, 0.5, 0.1621], ["C", 0.1667, 0.8333, 0.1621], ["C", 0.0, 0.0, 0.1621], ["C", 0.1667, 0.3333, 0.1621], ["C", 0.3333, 0.6667, 0.1621], ["C", 0.3333, 0.1667, 0.1621], ["C", 0.5, 0.5, 0.1621], ["C", 0.6667, 0.8333, 0.1621], ["C", 0.5, 1.0, 0.1621], ["C", 0.6667, 0.3333, 0.1621], ["C", 0.8333, 0.6667, 0.1621], ["C", 0.8333, 0.1667, 0.1621], ["Si", 1.0, 0.5, 0.1996], ["Si", 0.1667, 0.8333, 0.1996], ["Si", 0.0, 0.0, 0.1996], ["Si", 0.1667, 0.3333, 0.1996], ["Si", 0.3333, 0.6667, 0.1996], ["Si", 0.3333, 0.1667, 0.1996], ["Si", 0.5, 0.5, 0.1996], ["Si", 0.6667, 0.8333, 0.1996], ["Si", 0.5, 1.0, 0.1996], ["Si", 0.6667, 0.3333, 0.1996], ["Si", 0.8333, 0.6667, 0.1996], ["Si", 0.8333, 0.1667, 0.1996], ["C", 0.1667, 0.6667, 0.2121], ["C", 0.3333, 0.0, 0.2121], ["C", 0.1667, 0.1667, 0.2121], ["C", 0.3333, 0.5, 0.2121], ["C", 0.5, 0.8333, 0.2121], ["C", 0.5, 0.3333, 0.2121], ["C", 0.6667, 0.6667, 0.2121], ["C", 0.8333, 0.0, 0.2121], ["C", 0.6667, 0.1667, 0.2121], ["C", 0.8333, 0.5, 0.2121], ["C", 0.0, 0.8333, 0.2121], ["C", 0.0, 0.3333, 0.2121], ["H", 0.1667, 0.6667, 0.2333], ["H", 0.3333, 0.0, 0.2333], ["H", 0.1667, 0.1667, 0.2333], ["H", 0.3333, 0.5, 0.2333], ["H", 0.5, 0.8333, 0.2333], ["H", 0.5, 0.3333, 0.2333], ["H", 0.6667, 0.6667, 0.2333], ["H", 0.8333, 0.0, 0.2333], ["H", 0.6667, 0.1667, 0.2333], ["H", 0.8333, 0.5, 0.2333], ["H", 0.0, 0.8333, 0.2333], ["H", 0.0, 0.3333, 0.2333], ["Zr", 0.907, 0.2662, 0.7594], ["Ca", 0.7944, 0.4299, 0.8212], ["O", 0.6596, 0.3206, 0.5761], ["O", 0.0906, 0.4108, 0.9104], ["O", 0.6783, 0.8453, 0.9679], ["O", 0.0404, 0.188, 0.6945], ["O", 0.0218, 0.1789, 0.6246], ["O", 0.3257, 0.6808, 0.5753], ["Zr", 0.0102, 0.3414, 0.6039], ["O", 0.4445, 0.1915, 0.6823], ["O", 0.9564, 0.135, 0.8645], ["Ca", 0.6534, 0.6711, 0.9416], ["O", 0.1467, 0.5366, 0.6968], ["Ca", 0.8119, 0.8216, 0.602], ["O", 0.3495, 0.751, 0.8636], ["O", 0.1218, 0.3734, 0.7499], ["Ca", 0.6002, 0.6515, 0.7821], ["O", 0.901, 0.3075, 0.7965], ["O", 0.6864, 0.8685, 0.7018], ["Zr", 0.7146, 0.5664, 0.8848], ["O", 0.4886, 0.4861, 0.966], ["Zr", 0.1146, 0.2714, 0.8879], ["Ca", 0.8632, 0.077, 0.6609], ["Zr", 0.8209, 0.5815, 0.7503], ["O", 0.2084, 0.7988, 0.908], ["O", 0.8244, 0.3647, 0.7406], ["O", 0.4935, 0.9979, 0.9673], ["Ca", 0.7249, 0.379, 0.6538], ["O", 0.167, 0.8453, 0.5738], ["O", 0.667, 0.1353, 0.6739], ["Ca", 0.6047, 0.2324, 0.7133], ["O", 0.8299, 0.679, 0.967], ["O", 0.5307, 0.2019, 0.6285], ["O", 0.3359, 0.1677, 0.9681], ["O", 0.7592, 0.7293, 0.7449], ["O", 0.4558, 0.9075, 0.6277], ["O", 0.2185, 0.2029, 0.9107], ["O", 0.6547, 0.8344, 0.577], ["Zr", 0.4264, 0.8972, 0.8922], ["Zr", 0.3021, 0.8257, 0.5984], ["Ca", 0.19, 0.6459, 0.6559], ["O", 0.3889, 0.5768, 0.8029], ["O", 0.9483, 0.4222, 0.8514], ["Zr", 0.1689, 0.141, 0.6049], ["O", 0.0066, 0.4934, 0.576], ["Ca", 0.653, 0.1218, 0.6013], ["O", 0.1347, 0.7677, 0.6244], ["O", 0.3345, 0.1756, 0.5768], ["O", 0.8407, 0.6728, 0.5759], ["O", 0.7378, 0.5346, 0.7867], ["Ca", 0.2945, 0.2486, 0.6643], ["Ca", 0.4145, 0.2655, 0.8783], ["O", 0.4804, 0.1245, 0.8986], ["Ca", 0.9514, 0.5515, 0.7029], ["Ca", 0.656, 0.9925, 0.9403], ["O", 0.1555, 0.3056, 0.967], ["Ca", 0.2335, 0.8766, 0.7162], ["O", 0.0508, 0.8873, 0.6965], ["Zr", 0.5318, 0.3546, 0.6027], ["O", 0.8523, 0.4961, 0.9045], ["O", 0.5418, 0.4656, 0.9075], ["Ca", 0.3657, 0.5345, 0.601], ["O", 0.7133, 0.4916, 0.7142], ["O", 0.7959, 0.0532, 0.7497], ["Ca", 0.1313, 0.092, 0.9498], ["O", 0.6622, 0.6831, 0.8592], ["Zr", 0.048, 0.8453, 0.6569], ["O", 0.471, 0.9872, 0.5748], ["Zr", 0.6004, 0.9083, 0.7327], ["O", 0.1764, 0.5079, 0.6229], ["O", 0.3658, 0.4348, 0.6974], ["O", 0.3305, 0.6461, 0.9691], ["Zr", 0.4627, 0.0454, 0.6584], ["O", 0.5096, 0.4923, 0.5754], ["Ca", 0.5063, 0.2801, 0.9386], ["O", 0.4648, 0.7917, 0.9204], ["O", 0.4793, 0.716, 0.7493], ["O", 0.0192, 0.5417, 0.9664], ["O", 0.257, 0.3766, 0.86], ["O", 0.0337, 0.6826, 0.7425], ["Ca", 0.9152, 0.5794, 0.6071], ["O", 0.194, 0.0449, 0.6376], ["Ca", 0.5975, 0.6168, 0.7072], ["Ca", 0.895, 0.3644, 0.9409], ["O", 0.6814, 0.5096, 0.6242], ["O", 0.8485, 0.331, 0.6246], ["O", 0.6473, 0.3881, 0.8584], ["O", 0.824, 0.7579, 0.9074], ["O", 0.9489, 0.6161, 0.6622], ["Ca", 0.9147, 0.9487, 0.719], ["O", 0.1704, 0.3291, 0.5772], ["O", 0.8504, 0.1805, 0.5764], ["O", 0.6869, 0.3358, 0.9659], ["O", 0.2829, 0.8711, 0.6745], ["O", 0.4777, 0.9958, 0.729], ["Ca", 0.7426, 0.2619, 0.8795], ["O", 0.8862, 0.8756, 0.6463], ["O", 0.8365, 0.1653, 0.966], ["O", 0.1432, 0.8624, 0.9678], ["O", 0.6677, 0.0229, 0.8928], ["Ca", 0.0398, 0.3102, 0.8309], ["Ca", 0.7809, 0.9068, 0.8779], ["Ca", 0.3007, 0.483, 0.9401], ["O", 0.0114, 0.0041, 0.5774], ["Ca", 0.3011, 0.8072, 0.9484], ["O", 0.3444, 0.3305, 0.6212], ["Ca", 0.9791, 0.7037, 0.9339], ["Ca", 0.1024, 0.5938, 0.8818], ["Zr", 0.1737, 0.3815, 0.7097], ["Ca", 0.2698, 0.597, 0.7709], ["Ca", 0.4278, 0.6077, 0.8468]]}, "structure_after_r2scan": {"lattice_angstrom": [[9.228, 5.328, 0.0], [-9.228, 5.328, 0.0], [0.0, 0.0, 50.458]], "sites_fractional": [["Si", 0.0012, 0.4994, 0.5428], ["Si", 0.1648, 0.8347, 0.5413], ["Si", 0.0019, 0.9998, 0.5439], ["Si", 0.1686, 0.3323, 0.5434], ["Si", 0.3326, 0.6697, 0.5417], ["Si", 0.3349, 0.1674, 0.5435], ["Si", 0.5056, 0.5005, 0.5428], ["Si", 0.6637, 0.8333, 0.5446], ["Si", 0.4946, 0.9972, 0.5422], ["Si", 0.6673, 0.331, 0.5432], ["Si", 0.8342, 0.6677, 0.5436], ["Si", 0.8371, 0.1672, 0.5436], ["C", 0.1653, 0.6667, 0.5299], ["C", 0.3322, 0.0019, 0.5299], ["C", 0.1679, 0.1666, 0.5312], ["C", 0.3355, 0.5009, 0.5317], ["C", 0.4997, 0.8339, 0.5302], ["C", 0.5015, 0.3323, 0.5307], ["C", 0.6679, 0.6684, 0.531], ["C", 0.8342, 0.9993, 0.5318], ["C", 0.6671, 0.1643, 0.5314], ["C", 0.8334, 0.4992, 0.5313], ["C", 0.9987, 0.834, 0.5303], ["C", 0.0028, 0.3334, 0.5307], ["Si", 0.1661, 0.6665, 0.4929], ["Si", 0.3331, 0.0007, 0.4929], ["Si", 0.1666, 0.1663, 0.4935], ["Si", 0.3336, 0.5001, 0.4935], ["Si", 0.5003, 0.8335, 0.4931], ["Si", 0.5003, 0.3329, 0.4933], ["Si", 0.6671, 0.6673, 0.4936], ["Si", 0.8334, 0.9995, 0.4939], ["Si", 0.6668, 0.166, 0.4935], ["Si", 0.8331, 0.4998, 0.4935], ["Si", 0.9993, 0.8336, 0.4932], ["Si", 0.0005, 0.3331, 0.4933], ["C", 0.1667, 0.5, 0.4808], ["C", 0.3333, 0.8333, 0.4808], ["C", 0.1667, 1.0, 0.4808], ["C", 0.3333, 0.3333, 0.4808], ["C", 0.5, 0.6667, 0.4808], ["C", 0.5, 0.1667, 0.4808], ["C", 0.6667, 0.5, 0.4808], ["C", 0.8333, 0.8333, 0.4808], ["C", 0.6667, 1.0, 0.4808], ["C", 0.8333, 0.3333, 0.4808], ["C", 0.0, 0.6667, 0.4808], ["C", 0.0, 0.1667, 0.4808], ["Si", 0.1667, 0.5, 0.4433], ["Si", 0.3333, 0.8333, 0.4433], ["Si", 0.1667, 1.0, 0.4433], ["Si", 0.3333, 0.3333, 0.4433], ["Si", 0.5, 0.6667, 0.4433], ["Si", 0.5, 0.1667, 0.4433], ["Si", 0.6667, 0.5, 0.4433], ["Si", 0.8333, 0.8333, 0.4433], ["Si", 0.6667, 1.0, 0.4433], ["Si", 0.8333, 0.3333, 0.4433], ["Si", 0.0, 0.6667, 0.4433], ["Si", 0.0, 0.1667, 0.4433], ["C", 0.1667, 0.6667, 0.4308], ["C", 0.3333, 0.0, 0.4308], ["C", 0.1667, 0.1667, 0.4308], ["C", 0.3333, 0.5, 0.4308], ["C", 0.5, 0.8333, 0.4308], ["C", 0.5, 0.3333, 0.4308], ["C", 0.6667, 0.6667, 0.4308], ["C", 0.8333, 0.0, 0.4308], ["C", 0.6667, 0.1667, 0.4308], ["C", 0.8333, 0.5, 0.4308], ["C", 0.0, 0.8333, 0.4308], ["C", 0.0, 0.3333, 0.4308], ["Si", 0.1667, 0.6667, 0.3934], ["Si", 0.3333, 0.0, 0.3934], ["Si", 0.1667, 0.1667, 0.3934], ["Si", 0.3333, 0.5, 0.3934], ["Si", 0.5, 0.8333, 0.3934], ["Si", 0.5, 0.3333, 0.3934], ["Si", 0.6667, 0.6667, 0.3934], ["Si", 0.8333, 0.0, 0.3934], ["Si", 0.6667, 0.1667, 0.3934], ["Si", 0.8333, 0.5, 0.3934], ["Si", 0.0, 0.8333, 0.3934], ["Si", 0.0, 0.3333, 0.3934], ["C", 1.0, 0.5, 0.381], ["C", 0.1667, 0.8333, 0.381], ["C", 0.0, 0.0, 0.381], ["C", 0.1667, 0.3333, 0.381], ["C", 0.3333, 0.6667, 0.381], ["C", 0.3333, 0.1667, 0.381], ["C", 0.5, 0.5, 0.381], ["C", 0.6667, 0.8333, 0.381], ["C", 0.5, 1.0, 0.381], ["C", 0.6667, 0.3333, 0.381], ["C", 0.8333, 0.6667, 0.381], ["C", 0.8333, 0.1667, 0.381], ["Si", 1.0, 0.5, 0.3435], ["Si", 0.1667, 0.8333, 0.3435], ["Si", 0.0, 0.0, 0.3435], ["Si", 0.1667, 0.3333, 0.3435], ["Si", 0.3333, 0.6667, 0.3435], ["Si", 0.3333, 0.1667, 0.3435], ["Si", 0.5, 0.5, 0.3435], ["Si", 0.6667, 0.8333, 0.3435], ["Si", 0.5, 1.0, 0.3435], ["Si", 0.6667, 0.3333, 0.3435], ["Si", 0.8333, 0.6667, 0.3435], ["Si", 0.8333, 0.1667, 0.3435], ["C", 0.1667, 0.6667, 0.331], ["C", 0.3333, 0.0, 0.331], ["C", 0.1667, 0.1667, 0.331], ["C", 0.3333, 0.5, 0.331], ["C", 0.5, 0.8333, 0.331], ["C", 0.5, 0.3333, 0.331], ["C", 0.6667, 0.6667, 0.331], ["C", 0.8333, 0.0, 0.331], ["C", 0.6667, 0.1667, 0.331], ["C", 0.8333, 0.5, 0.331], ["C", 0.0, 0.8333, 0.331], ["C", 0.0, 0.3333, 0.331], ["H", 0.1667, 0.6667, 0.3098], ["H", 0.3333, 0.0, 0.3098], ["H", 0.1667, 0.1667, 0.3098], ["H", 0.3333, 0.5, 0.3098], ["H", 0.5, 0.8333, 0.3098], ["H", 0.5, 0.3333, 0.3098], ["H", 0.6667, 0.6667, 0.3098], ["H", 0.8333, 0.0, 0.3098], ["H", 0.6667, 0.1667, 0.3098], ["H", 0.8333, 0.5, 0.3098], ["H", 0.0, 0.8333, 0.3098], ["H", 0.0, 0.3333, 0.3098], ["Si", 0.0046, 0.5103, 0.9984], ["Si", 0.1625, 0.839, 0.9996], ["Si", 0.9961, 0.9975, 0.0092], ["Si", 0.1636, 0.3321, 0.9988], ["Si", 0.3326, 0.6642, 0.001], ["Si", 0.3379, 0.1654, 0.0005], ["Si", 0.4963, 0.4966, 0.9987], ["Si", 0.6653, 0.831, 0.9999], ["Si", 0.5005, 0.0002, 0.9994], ["Si", 0.6746, 0.334, 0.9984], ["Si", 0.827, 0.6641, 0.9987], ["Si", 0.8344, 0.1677, 0.9984], ["C", 0.168, 0.673, 0.0123], ["C", 0.333, 0.9991, 0.0126], ["C", 0.1666, 0.1655, 0.0123], ["C", 0.3308, 0.4953, 0.0124], ["C", 0.5005, 0.8334, 0.0125], ["C", 0.5039, 0.3338, 0.0115], ["C", 0.6626, 0.6638, 0.0121], ["C", 0.8312, 0.0009, 0.0129], ["C", 0.6683, 0.166, 0.0119], ["C", 0.8353, 0.5027, 0.0118], ["C", 0.9943, 0.8298, 0.0132], ["C", 0.9998, 0.3367, 0.011], ["Si", 0.167, 0.668, 0.0495], ["Si", 0.334, 0.9993, 0.0497], ["Si", 0.1674, 0.1673, 0.0507], ["Si", 0.3328, 0.4991, 0.0496], ["Si", 0.4998, 0.8331, 0.0496], ["Si", 0.5018, 0.3337, 0.0492], ["Si", 0.6649, 0.6649, 0.0494], ["Si", 0.8318, 0.0003, 0.0508], ["Si", 0.6672, 0.167, 0.0493], ["Si", 0.8332, 0.5, 0.0492], ["Si", 0.9988, 0.8312, 0.0509], ["Si", 0.9997, 0.3349, 0.049], ["C", 0.1667, 0.5, 0.0623], ["C", 0.3333, 0.8333, 0.0623], ["C", 0.1667, 1.0, 0.0623], ["C", 0.3333, 0.3333, 0.0623], ["C", 0.5, 0.6667, 0.0623], ["C", 0.5, 0.1667, 0.0623], ["C", 0.6667, 0.5, 0.0623], ["C", 0.8333, 0.8333, 0.0623], ["C", 0.6667, 1.0, 0.0623], ["C", 0.8333, 0.3333, 0.0623], ["C", 0.0, 0.6667, 0.0623], ["C", 0.0, 0.1667, 0.0623], ["Si", 0.1667, 0.5, 0.0998], ["Si", 0.3333, 0.8333, 0.0998], ["Si", 0.1667, 1.0, 0.0998], ["Si", 0.3333, 0.3333, 0.0998], ["Si", 0.5, 0.6667, 0.0998], ["Si", 0.5, 0.1667, 0.0998], ["Si", 0.6667, 0.5, 0.0998], ["Si", 0.8333, 0.8333, 0.0998], ["Si", 0.6667, 1.0, 0.0998], ["Si", 0.8333, 0.3333, 0.0998], ["Si", 0.0, 0.6667, 0.0998], ["Si", 0.0, 0.1667, 0.0998], ["C", 0.1667, 0.6667, 0.1123], ["C", 0.3333, 0.0, 0.1123], ["C", 0.1667, 0.1667, 0.1123], ["C", 0.3333, 0.5, 0.1123], ["C", 0.5, 0.8333, 0.1123], ["C", 0.5, 0.3333, 0.1123], ["C", 0.6667, 0.6667, 0.1123], ["C", 0.8333, 0.0, 0.1123], ["C", 0.6667, 0.1667, 0.1123], ["C", 0.8333, 0.5, 0.1123], ["C", 0.0, 0.8333, 0.1123], ["C", 0.0, 0.3333, 0.1123], ["Si", 0.1667, 0.6667, 0.1497], ["Si", 0.3333, 0.0, 0.1497], ["Si", 0.1667, 0.1667, 0.1497], ["Si", 0.3333, 0.5, 0.1497], ["Si", 0.5, 0.8333, 0.1497], ["Si", 0.5, 0.3333, 0.1497], ["Si", 0.6667, 0.6667, 0.1497], ["Si", 0.8333, 0.0, 0.1497], ["Si", 0.6667, 0.1667, 0.1497], ["Si", 0.8333, 0.5, 0.1497], ["Si", 0.0, 0.8333, 0.1497], ["Si", 0.0, 0.3333, 0.1497], ["C", 1.0, 0.5, 0.1621], ["C", 0.1667, 0.8333, 0.1621], ["C", 0.0, 0.0, 0.1621], ["C", 0.1667, 0.3333, 0.1621], ["C", 0.3333, 0.6667, 0.1621], ["C", 0.3333, 0.1667, 0.1621], ["C", 0.5, 0.5, 0.1621], ["C", 0.6667, 0.8333, 0.1621], ["C", 0.5, 1.0, 0.1621], ["C", 0.6667, 0.3333, 0.1621], ["C", 0.8333, 0.6667, 0.1621], ["C", 0.8333, 0.1667, 0.1621], ["Si", 1.0, 0.5, 0.1996], ["Si", 0.1667, 0.8333, 0.1996], ["Si", 0.0, 0.0, 0.1996], ["Si", 0.1667, 0.3333, 0.1996], ["Si", 0.3333, 0.6667, 0.1996], ["Si", 0.3333, 0.1667, 0.1996], ["Si", 0.5, 0.5, 0.1996], ["Si", 0.6667, 0.8333, 0.1996], ["Si", 0.5, 1.0, 0.1996], ["Si", 0.6667, 0.3333, 0.1996], ["Si", 0.8333, 0.6667, 0.1996], ["Si", 0.8333, 0.1667, 0.1996], ["C", 0.1667, 0.6667, 0.2121], ["C", 0.3333, 0.0, 0.2121], ["C", 0.1667, 0.1667, 0.2121], ["C", 0.3333, 0.5, 0.2121], ["C", 0.5, 0.8333, 0.2121], ["C", 0.5, 0.3333, 0.2121], ["C", 0.6667, 0.6667, 0.2121], ["C", 0.8333, 0.0, 0.2121], ["C", 0.6667, 0.1667, 0.2121], ["C", 0.8333, 0.5, 0.2121], ["C", 0.0, 0.8333, 0.2121], ["C", 0.0, 0.3333, 0.2121], ["H", 0.1667, 0.6667, 0.2333], ["H", 0.3333, 0.0, 0.2333], ["H", 0.1667, 0.1667, 0.2333], ["H", 0.3333, 0.5, 0.2333], ["H", 0.5, 0.8333, 0.2333], ["H", 0.5, 0.3333, 0.2333], ["H", 0.6667, 0.6667, 0.2333], ["H", 0.8333, 0.0, 0.2333], ["H", 0.6667, 0.1667, 0.2333], ["H", 0.8333, 0.5, 0.2333], ["H", 0.0, 0.8333, 0.2333], ["H", 0.0, 0.3333, 0.2333], ["Zr", 0.8881, 0.2126, 0.7617], ["Ca", 0.7889, 0.3837, 0.8226], ["O", 0.6602, 0.3207, 0.5761], ["O", 0.0924, 0.3873, 0.9103], ["O", 0.6816, 0.8414, 0.9682], ["O", 0.006, 0.1519, 0.6949], ["O", 0.0224, 0.1791, 0.6225], ["O", 0.3266, 0.6798, 0.5745], ["Zr", 0.0118, 0.3434, 0.6022], ["O", 0.4352, 0.1493, 0.6876], ["O", 0.9671, 0.1076, 0.8643], ["Ca", 0.653, 0.6729, 0.9405], ["O", 0.1028, 0.4911, 0.6937], ["Ca", 0.8151, 0.8266, 0.6013], ["O", 0.3499, 0.7144, 0.8627], ["O", 0.0952, 0.3363, 0.7477], ["Ca", 0.5503, 0.5632, 0.7841], ["O", 0.9045, 0.259, 0.7986], ["O", 0.6558, 0.7977, 0.7057], ["Zr", 0.7154, 0.5405, 0.8848], ["O", 0.4896, 0.4889, 0.9659], ["Zr", 0.1172, 0.2428, 0.8891], ["Ca", 0.8713, 0.0799, 0.6568], ["Zr", 0.7832, 0.4938, 0.7536], ["O", 0.2141, 0.771, 0.9071], ["O", 0.7605, 0.2799, 0.7493], ["O", 0.4969, 0.9982, 0.9672], ["Ca", 0.7486, 0.3933, 0.6555], ["O", 0.1666, 0.8381, 0.5735], ["O", 0.674, 0.1158, 0.6705], ["Ca", 0.6373, 0.197, 0.7107], ["O", 0.8256, 0.6731, 0.9668], ["O", 0.5269, 0.2069, 0.6317], ["O", 0.3311, 0.1616, 0.9685], ["O", 0.6953, 0.6232, 0.7474], ["O", 0.469, 0.9097, 0.6258], ["O", 0.2142, 0.1668, 0.9113], ["O", 0.6553, 0.8334, 0.5766], ["Zr", 0.4249, 0.8588, 0.8912], ["Zr", 0.3052, 0.8233, 0.5972], ["Ca", 0.1793, 0.6282, 0.6557], ["O", 0.3329, 0.4976, 0.8054], ["O", 0.9545, 0.3911, 0.8515], ["Zr", 0.1729, 0.144, 0.6039], ["O", 0.0056, 0.4934, 0.5752], ["Ca", 0.6553, 0.1248, 0.6007], ["O", 0.1413, 0.7718, 0.6242], ["O", 0.3368, 0.1752, 0.5766], ["O", 0.8395, 0.6737, 0.5757], ["O", 0.6968, 0.457, 0.7898], ["Ca", 0.337, 0.252, 0.662], ["Ca", 0.4144, 0.2342, 0.8785], ["O", 0.4753, 0.0738, 0.8889], ["Ca", 0.9817, 0.6101, 0.705], ["Ca", 0.6555, 0.9828, 0.941], ["O", 0.1588, 0.3104, 0.9667], ["Ca", 0.2876, 0.9522, 0.7109], ["O", 0.0504, 0.8591, 0.6981], ["Zr", 0.5385, 0.3601, 0.6028], ["O", 0.8565, 0.4763, 0.9042], ["O", 0.5406, 0.4422, 0.9068], ["Ca", 0.3687, 0.5363, 0.5998], ["O", 0.7326, 0.4499, 0.7098], ["O", 0.7913, 0.0012, 0.75], ["Ca", 0.1256, 0.0909, 0.9519], ["O", 0.6657, 0.6555, 0.8582], ["Zr", 0.0593, 0.8458, 0.6559], ["O", 0.4716, 0.9872, 0.5745], ["Zr", 0.5834, 0.8517, 0.7366], ["O", 0.179, 0.5134, 0.6207], ["O", 0.3422, 0.3979, 0.6971], ["O", 0.3274, 0.6527, 0.9694], ["Zr", 0.4716, 0.0332, 0.6565], ["O", 0.513, 0.4921, 0.5753], ["Ca", 0.5081, 0.3053, 0.9437], ["O", 0.4671, 0.7609, 0.9215], ["O", 0.4471, 0.6733, 0.7559], ["O", 0.0168, 0.5343, 0.9663], ["O", 0.2656, 0.3415, 0.862], ["O", 0.9933, 0.5984, 0.7518], ["Ca", 0.9203, 0.5842, 0.606], ["O", 0.2, 0.0497, 0.6374], ["Ca", 0.5841, 0.5569, 0.7086], ["Ca", 0.8986, 0.3528, 0.9416], ["O", 0.6867, 0.5101, 0.625], ["O", 0.8524, 0.3329, 0.624], ["O", 0.6509, 0.3607, 0.8593], ["O", 0.8226, 0.7336, 0.9069], ["O", 0.9561, 0.6208, 0.6611], ["Ca", 0.8966, 0.9255, 0.714], ["O", 0.173, 0.329, 0.5767], ["O", 0.8496, 0.18, 0.5761], ["O", 0.6921, 0.3342, 0.9663], ["O", 0.2848, 0.8604, 0.6727], ["O", 0.4912, 0.9645, 0.728], ["Ca", 0.7367, 0.2238, 0.8797], ["O", 0.8957, 0.8768, 0.6464], ["O", 0.8374, 0.1562, 0.9662], ["O", 0.1418, 0.8543, 0.9676], ["O", 0.6786, 0.9954, 0.8947], ["Ca", 0.0643, 0.2915, 0.8312], ["Ca", 0.7885, 0.8823, 0.8774], ["Ca", 0.3011, 0.4974, 0.9401], ["O", 0.0145, 0.0047, 0.577], ["Ca", 0.3069, 0.8153, 0.948], ["O", 0.3494, 0.3354, 0.6204], ["Ca", 0.9762, 0.6873, 0.9353], ["Ca", 0.0929, 0.5616, 0.8825], ["Zr", 0.1451, 0.3488, 0.7079], ["Ca", 0.2274, 0.5492, 0.7737], ["Ca", 0.424, 0.5679, 0.8476]]}, "definitions": "The barrier for holes is the channel's valence edge less the insulator's, and that for electrons is the insulator's conduction edge less the channel's. By our own rule, the glass's valence edge passes over one filled level for every 20 anions, which in oxides usually puts it 0.2 to 0.7 eV under the highest, and with nitrogen can put it further. Its conduction edge passes over up to as many empty levels that are spread over fewer than ten atoms.", "run_times": ["r²SCAN and HSE06 on the channel's crystal (8 atoms): 8 s on 16 vCPUs (Intel Xeon).", "melt, quench and vibrations of the glass with PET-MAD, 6 runs (108 atoms): 2,008 to 2,227 s each on 4 vCPUs (AMD EPYC).", "r²SCAN relaxation of the glass in the DFT code, 6 runs (108 atoms): 171 to 905 s each on 16 vCPUs (Intel Xeon).", "levels of the glass in the DFT code, once with HSE06 and twice with dielectric-dependent PBE0, 6 runs (108 atoms): 386 to 726 s each on 16 vCPUs (Intel Xeon).", "melt and quench of the insulator on the channel with PET-MAD, 10 runs (279 atoms): 789 to 1,570 s each on 16 vCPUs (AMD EPYC, Intel Xeon).", "r²SCAN relaxation of the stack in the DFT code, 10 runs (375 atoms): 189 to 492 s each on 16 vCPUs (Intel Xeon)."]}